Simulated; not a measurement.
{"material": "amorphous SiO₂/largely crystalline HfO₂ with an oxide layer of 75% Pb and 25% Th", "family": "dipole layers between amorphous silica and largely crystalline hafnia", "design": {"dopant": "Pb", "codopant": "Th", "share": 25}, "added_cations_1e14_per_cm2": {"Pb": 5.44, "Th": 1.81}, "method": "Learned potentials made this structure. NEP89 quenched the two films, and PET-MAD relaxed them, and then, with every mass set to 25 u, melted the middle of the stack at 5000 K, held it at 3200 K for 4.5 ps, cooled it to 1400 K in 9 ps and then to 100 K, and relaxed it. r²SCAN at 500 eV (PAW, Γ point, dipole correction) then relaxed it for up to 12 steps, towards 0.12 eV/Å. Atoms tagged 0 stayed where the potentials put them, and those tagged 2 moved as one body. The undoped stacks' and crystalline oxides' values were calculated beforehand in the DFT code, with the same PAW files. A threshold shift is the vacuum step of a blank, which is the same stack with a layer of HfO₂, less this stack's.", "check_against_measurements": "This method missed its check: for six elements, differences between mean shifts were 0.32 V off, where 0.25 was allowed and predicting no change gives 0.44. That supports a large change's direction, and not its size. The other quantities are unchecked. No measured shift was compared for Pb. No measured shift was compared for Th.", "limits": "There is no silicon channel, gate metal or fixed charge, and the layer was put at the interface by hand. The potentials have no explicit long-range electrostatics. PET-MAD's energies favour large dipoles more than r²SCAN's do, so it probably exaggerates differences between layers. The slab's free faces can set its gap. The melt's height is fixed by an assumed volume for each oxide, which the added thickness mostly repeats.", "note": "This is one small glass. Its step scatters from glass to glass by 0.6 to 1.2 V, depending on the layer, so only the mean of many is a prediction. A state's shares are as the DFT code divides it among the atoms, and another division would give other shares.", "zero_of_the_shifts": "The blank only adds HfO₂ to HfO₂, which should shift nothing, yet its vacuum step lies 0.26 ± 0.05 V from that of the stack with no layer, for an unknown cause. So the zero of these shifts is unsure by about that much, and those from the blank were mostly more negative than the measured ones.", "threshold_shift_of_all_cells_V": {"mean": -0.705, "standard_error": 0.078, "cells": 128, "mean_from_the_stack_with_no_layer": -0.44}, "r2SCAN": {"vacuum_step_hafnia_less_silica_eV": 0.34, "slab_gap_eV": 3.292, "highest_filled_state_shares": {"O": 0.8, "Si": 0.01, "Hf": 0.02, "Pb": 0.11, "Th": 0.06}, "lowest_empty_state_shares": {"O": 0.43, "Si": 0.12, "Hf": 0.0, "Pb": 0.18, "Th": 0.26}, "threshold_shift_V": -1.366, "largest_force_left_eV_per_angstrom": 0.082, "dopants": {"Pb": {"effective_coordination_number": 3.24, "oxygen_bond_angstrom": 2.308, "share_of_its_oxygens_on_Si": 0.28, "share_of_its_oxygens_on_Hf": 0.67}, "Th": {"effective_coordination_number": 4.95, "oxygen_bond_angstrom": 2.302, "share_of_its_oxygens_on_Si": 0.5, "share_of_its_oxygens_on_Hf": 0.5}}, "Si_O_Si_bridges": 43, "oxygens_on_one_Si": 10, "O_O_bonds": 0}, "structure_from_the_learned_potentials": {"cell_angstrom": [10.5, 10.5, 30.0], "elements": "O Si O Si O O O O O O Si O Si O O O O Si O Si O O O Si O O Si O O O O Si Si Si O O Si O Si O O O O O O O Si Si Si O Si O Si Si O Si O O O O Si O Si Si O O O O O O Si O O Hf O O O O O O O Hf O O Hf O O Hf Hf Hf Hf O O O O O Hf O O O O O Hf O Hf Hf Hf O Hf O Hf Hf O O O Hf O Hf Hf O O O O Hf O O O O O O Hf O O Hf O O Hf O O Hf Hf O O O Pb O Pb Pb O O O Th Pb O Pb Pb O O O Th O O", "tags": "100011000101101101011011100110011111000111001110001001111000010000000100112112122211122211122211212112212121122112112112212212222112221121122211111111111111111111", "positions_angstrom": [[0.864, 2.761, 10.652], [8.499, 0.38, 6.585], [6.005, 5.307, 8.178], [9.253, 5.872, 7.12], [7.244, 3.642, 9.641], [4.771, 4.126, 10.328], [2.183, 1.842, 8.366], [8.112, 10.235, 8.028], [0.698, 2.908, 6.446], [6.196, 9.117, 9.707], [9.8, 2.844, 7.293], [8.458, 6.38, 10.871], [0.98, 1.634, 9.467], [5.594, 0.103, 7.559], [2.634, 6.755, 11.862], [8.359, 1.735, 11.508], [1.512, 9.627, 8.035], [5.842, 9.014, 11.301], [10.091, 1.973, 8.629], [9.678, 7.018, 9.971], [0.816, 0.258, 10.251], [7.318, 10.379, 5.573], [6.56, 1.122, 9.751], [5.412, 3.986, 11.844], [6.437, 7.649, 11.857], [7.854, 5.862, 6.288], [1.434, 7.113, 6.271], [9.82, 10.252, 12.461], [2.858, 8.405, 9.928], [1.994, 0.681, 6.006], [9.397, 4.352, 7.659], [0.294, 9.676, 11.353], [1.819, 2.791, 12.11], [1.252, 5.9, 12.014], [6.786, 4.92, 11.868], [6.439, 10.366, 12.01], [5.011, 2.874, 6.37], [5.503, 6.865, 6.07], [4.252, 7.87, 6.078], [7.988, 6.522, 13.625], [1.653, 9.164, 12.102], [1.734, 4.397, 12.267], [9.069, 6.907, 8.384], [4.816, 9.271, 5.362], [10.104, 8.492, 10.419], [4.309, 8.955, 11.863], [4.59, 4.149, 14.654], [2.5, 8.381, 8.426], [2.096, 2.129, 6.762], [8.59, 2.023, 6.563], [2.875, 8.298, 11.517], [5.71, 4.23, 5.789], [5.738, 3.947, 9.054], [7.398, 6.414, 12.184], [4.524, 4.529, 13.028], [6.81, 1.307, 11.327], [0.359, 5.934, 10.478], [1.685, 7.072, 7.891], [0.053, 6.23, 6.152], [9.991, 10.393, 6.279], [1.025, 9.971, 6.505], [0.977, 2.026, 13.276], [6.66, 10.376, 8.741], [6.28, 5.552, 6.577], [3.852, 8.416, 7.545], [5.303, 1.534, 5.488], [3.381, 3.003, 6.336], [5.571, 2.79, 7.915], [1.128, 8.597, 5.676], [0.288, 6.424, 13.14], [5.718, 0.02, 5.936], [2.946, 6.941, 5.585], [3.234, 0.068, 18.92], [8.042, 9.443, 18.732], [6.429, 9.209, 22.818], [8.144, 2.612, 20.719], [1.28, 7.793, 20.441], [6.426, 3.962, 22.819], [1.478, 4.192, 17.019], [8.179, 3.636, 24.63], [8.179, 8.888, 24.631], [4.677, 5.076, 23.113], [9.538, 0.322, 18.762], [1.152, 0.398, 20.861], [1.153, 4.252, 19.008], [9.927, 9.21, 22.815], [1.185, 1.194, 24.578], [8.177, 10.325, 23.105], [3.046, 1.261, 20.491], [3.003, 6.699, 20.413], [8.26, 4.004, 19.138], [9.931, 1.236, 22.624], [4.679, 1.194, 24.577], [2.925, 3.963, 22.82], [8.071, 9.224, 16.836], [4.495, 3.006, 17.382], [4.679, 10.324, 23.106], [4.737, 0.007, 21.01], [1.176, 3.634, 24.638], [8.082, 0.025, 20.958], [3.349, 7.932, 18.718], [6.428, 6.486, 22.628], [2.927, 7.74, 24.209], [8.179, 5.572, 20.931], [2.927, 2.487, 24.205], [6.478, 1.408, 20.471], [9.928, 2.49, 24.206], [4.655, 5.28, 20.949], [9.75, 1.274, 20.46], [1.173, 8.887, 24.632], [1.178, 5.075, 23.112], [10.05, 6.643, 20.512], [5.722, 0.525, 15.358], [2.93, 1.24, 22.618], [9.212, 8.13, 19.655], [4.713, 3.88, 19.16], [4.674, 3.634, 24.633], [6.314, 6.516, 20.494], [9.522, 1.6, 13.27], [9.931, 3.959, 22.819], [8.171, 1.197, 24.575], [1.267, 5.262, 20.908], [1.184, 6.447, 24.582], [1.176, 10.326, 23.104], [6.497, 8.04, 19.191], [2.932, 6.49, 22.625], [2.926, 9.214, 22.823], [9.927, 6.486, 22.628], [8.18, 6.446, 24.583], [6.531, 2.722, 18.886], [4.772, 9.191, 19.404], [6.426, 1.237, 22.619], [4.679, 8.884, 24.631], [6.429, 7.738, 24.21], [4.729, 2.517, 20.659], [9.935, 5.444, 18.901], [9.928, 7.742, 24.207], [6.386, 5.168, 19.014], [4.653, 7.821, 20.908], [6.426, 2.489, 24.203], [8.18, 5.076, 23.11], [4.678, 6.443, 24.587], [10.232, 2.937, 19.442], [6.29, 0.114, 18.848], [2.55, 2.21, 16.719], [9.315, 3.676, 12.859], [1.23, 9.299, 18.726], [7.39, 9.53, 14.844], [5.906, 2.434, 12.047], [3.2, 2.093, 11.834], [8.35, 3.519, 17.25], [9.023, 3.894, 10.745], [2.549, 6.205, 16.652], [8.486, 1.257, 14.831], [9.514, 5.299, 14.62], [3.937, 0.885, 13.738], [3.556, 2.865, 14.739], [6.097, 3.669, 14.98], [3.081, 5.334, 18.849], [6.722, 2.188, 16.506], [2.542, 2.814, 19.38], [4.128, 5.421, 15.492]]}, "structure_after_r2SCAN": {"cell_angstrom": [10.5, 10.5, 30.0], "elements": "O Si O Si O O O O O O Si O Si O O O O Si O Si O O O Si O O Si O O O O Si Si Si O O Si O Si O O O O O O O Si Si Si O Si O Si Si O Si O O O O Si O Si Si O O O O O O Si O O Hf O O O O O O O Hf O O Hf O O Hf Hf Hf Hf O O O O O Hf O O O O O Hf O Hf Hf Hf O Hf O Hf Hf O O O Hf O Hf Hf O O O O Hf O O O O O O Hf O O Hf O O Hf O O Hf Hf O O O Pb O Pb Pb O O O Th Pb O Pb Pb O O O Th O O", "tags": "100011000101101101011011100110011111000111001110001001111000010000000100112112122211122211122211212112212121122112112112212212222112221121122211111111111111111111", "positions_angstrom": [[0.856, 2.797, 10.644], [8.499, 0.38, 6.585], [6.005, 5.307, 8.178], [9.253, 5.872, 7.12], [7.245, 3.643, 9.629], [4.767, 4.167, 10.308], [2.183, 1.842, 8.366], [8.112, 10.235, 8.028], [0.698, 2.908, 6.446], [6.186, 9.124, 9.698], [9.8, 2.844, 7.293], [8.467, 6.444, 10.892], [0.98, 1.664, 9.477], [5.594, 0.103, 7.559], [2.619, 6.793, 11.893], [8.352, 1.766, 11.512], [1.512, 9.627, 8.035], [5.825, 9.038, 11.296], [10.091, 1.973, 8.629], [9.682, 7.049, 9.974], [0.825, 0.285, 10.246], [7.318, 10.379, 5.573], [6.571, 1.133, 9.734], [5.413, 4.022, 11.823], [6.387, 7.654, 11.839], [7.854, 5.862, 6.288], [1.434, 7.113, 6.271], [9.79, 10.274, 12.435], [2.843, 8.388, 9.928], [1.994, 0.681, 6.006], [9.397, 4.352, 7.659], [0.281, 9.708, 11.339], [1.821, 2.83, 12.1], [1.231, 5.938, 12.009], [6.805, 4.947, 11.834], [6.442, 10.39, 11.982], [5.011, 2.874, 6.37], [5.503, 6.865, 6.07], [4.252, 7.87, 6.078], [7.949, 6.55, 13.635], [1.632, 9.191, 12.091], [1.701, 4.434, 12.261], [9.069, 6.907, 8.384], [4.816, 9.271, 5.362], [10.097, 8.539, 10.379], [4.289, 9.011, 11.842], [4.593, 4.263, 14.594], [2.5, 8.381, 8.426], [2.096, 2.129, 6.762], [8.59, 2.023, 6.563], [2.861, 8.33, 11.522], [5.71, 4.23, 5.789], [5.738, 3.947, 9.054], [7.382, 6.452, 12.189], [4.517, 4.634, 12.962], [6.808, 1.334, 11.311], [0.372, 5.978, 10.45], [1.685, 7.072, 7.891], [0.053, 6.23, 6.152], [9.991, 10.393, 6.279], [1.025, 9.971, 6.505], [0.985, 2.045, 13.257], [6.66, 10.376, 8.741], [6.28, 5.552, 6.577], [3.852, 8.416, 7.545], [5.303, 1.534, 5.488], [3.381, 3.003, 6.336], [5.571, 2.79, 7.915], [1.128, 8.597, 5.676], [0.224, 6.463, 13.091], [5.718, 0.02, 5.936], [2.946, 6.941, 5.585], [3.31, 0.268, 18.797], [8.107, 9.649, 18.653], [6.494, 9.399, 22.697], [8.211, 2.799, 20.592], [1.342, 7.981, 20.3], [6.492, 4.152, 22.699], [1.513, 4.374, 16.899], [8.245, 3.826, 24.51], [8.244, 9.077, 24.51], [4.742, 5.266, 22.992], [9.631, 0.496, 18.653], [1.22, 0.584, 20.734], [1.198, 4.443, 18.896], [9.993, 9.4, 22.694], [1.251, 1.384, 24.457], [8.243, 10.515, 22.984], [3.109, 1.447, 20.378], [3.067, 6.891, 20.295], [8.315, 4.203, 19.017], [9.996, 1.425, 22.503], [4.745, 1.384, 24.456], [2.99, 4.153, 22.699], [8.073, 9.45, 16.754], [4.544, 3.183, 17.277], [4.744, 10.514, 22.985], [4.806, 0.2, 20.888], [1.241, 3.824, 24.517], [8.142, 0.214, 20.818], [3.433, 8.113, 18.594], [6.493, 6.676, 22.508], [2.993, 7.93, 24.089], [8.24, 5.745, 20.8], [2.992, 2.677, 24.084], [6.534, 1.607, 20.365], [9.994, 2.679, 24.085], [4.718, 5.471, 20.819], [9.821, 1.466, 20.344], [1.239, 9.077, 24.511], [1.243, 5.264, 22.992], [10.111, 6.826, 20.397], [5.668, 0.683, 15.273], [2.996, 1.43, 22.497], [9.258, 8.297, 19.538], [4.768, 4.084, 19.062], [4.739, 3.824, 24.513], [6.379, 6.708, 20.379], [9.524, 1.619, 13.273], [9.996, 4.149, 22.698], [8.236, 1.387, 24.454], [1.331, 5.452, 20.776], [1.249, 6.636, 24.461], [1.242, 10.516, 22.984], [6.569, 8.247, 19.104], [2.998, 6.68, 22.505], [2.992, 9.404, 22.702], [9.993, 6.676, 22.507], [8.245, 6.636, 24.463], [6.583, 2.933, 18.784], [4.839, 9.378, 19.288], [6.491, 1.426, 22.498], [4.744, 9.074, 24.51], [6.494, 7.928, 24.089], [4.784, 2.71, 20.539], [9.994, 5.638, 18.775], [9.994, 7.932, 24.086], [6.435, 5.378, 18.888], [4.71, 8.016, 20.797], [6.491, 2.679, 24.082], [8.245, 5.266, 22.99], [4.743, 6.633, 24.467], [10.29, 3.117, 19.304], [6.352, 0.334, 18.718], [2.566, 2.384, 16.681], [9.3, 3.688, 12.896], [1.305, 9.488, 18.591], [7.298, 9.639, 14.801], [5.904, 2.472, 12.01], [3.206, 2.156, 11.802], [8.364, 3.727, 17.111], [8.998, 3.939, 10.809], [2.585, 6.392, 16.556], [8.466, 1.293, 14.805], [9.489, 5.344, 14.663], [3.876, 0.946, 13.802], [3.541, 2.996, 14.666], [6.103, 3.768, 14.885], [3.142, 5.523, 18.716], [6.719, 2.336, 16.473], [2.589, 3.005, 19.277], [4.149, 5.568, 15.392]]}, "run_times": ["melt and quench of 2 cells with the learned potential PET-MAD, 64 runs (162 atoms): 2,107 to 6,017 s each on 4 vCPUs (AMD EPYC, Intel Xeon).", "r²SCAN relaxation, 128 runs (162 atoms): 150 to 1,161 s each on 16 vCPUs (AMD EPYC, Intel Xeon).", "HSE06 single point, 4 runs (162 atoms): 513 to 1,019 s each on 16 vCPUs (AMD EPYC, Intel Xeon)."]}